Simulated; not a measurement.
{"formula": "MgZn2Te3", "space_group": "Cc", "property": "electronic permittivity and Born charges", "method": {"name": "HSE06 perturbation theory, with the ions held, on the structure from r²SCAN+rVV10", "program": "dft", "known_error": "In our tests of HSE06 on 19 crystals without moments, the electronic permittivity was typically 2% from the measured one, and at worst 35% too low."}, "notes": ["Those differ slightly, which adds to the error of any difference between the runs, and can by itself fail a check.", "The indices and the reflectance, at normal incidence, hold well below the gap and above the vibrations, and the polarisability is by Clausius and Mossotti's relation. A single permittivity is a mean over directions, and the single index and the reflectance follow from the mean electronic permittivity. The principal indices are listed lowest first, and the birefringence is their spread.", "Tensors have x along a and y in the plane of a and b, and a Born tensor is that of the atom at its site's listed position, with a row for each direction of the field. An element's sites are numbered in the structure's order.", "The structure's stability wasn't tested in HSE06.", "The values leave out spin–orbit coupling.", "The remaining notes are on the crystal's structure and ground state.", "The gap in r²SCAN+rVV10 is typically 20 to 30% too narrow, by our tests.", "With spin–orbit coupling a gap in r²SCAN+rVV10 is usually too narrow, so it needn't be nearer the real one than the gap without."], "caution": "Some of these results are doubtful; see the notes after them.", "values": {"electronic_permittivity": 6.45, "refractive_index": 2.54, "principal_refractive_indices": [2.537, 2.539, 2.545], "birefringence": 0.007, "reflectance_below_the_gap": 0.189, "electronic_polarisability_Å3_per_formula_unit": 27.6, "electronic_permittivity_tensor": [[6.45, 0, -0.01], [0, 6.44, 0], [-0.01, 0, 6.47]], "born_charges_e": [{"site": "Mg", "mean": 1.93, "tensor": [[1.93, -0.01, 0.06], [-0.01, 1.98, -0.09], [0.05, 0.07, 1.88]]}, {"site": "Zn1", "mean": 2.04, "tensor": [[2.01, 0.07, 0.1], [-0.14, 2.04, -0.07], [0.1, 0.08, 2.06]]}, {"site": "Zn2", "mean": 2.03, "tensor": [[2.06, 0.09, -0.14], [-0.12, 1.98, -0.01], [-0.13, 0, 2.05]]}, {"site": "Te1", "mean": -2.0, "tensor": [[-2.06, 0.07, -0.01], [0.05, -2.06, -0.06], [-0.05, -0.03, -1.88]]}, {"site": "Te2", "mean": -2.0, "tensor": [[-2.01, 0.09, -0.08], [0.05, -1.94, -0.07], [-0.08, 0.01, -2.06]]}, {"site": "Te3", "mean": -1.99, "tensor": [[-1.93, 0.03, 0.06], [0.01, -2.0, -0.04], [0.12, 0, -2.04]]}]}, "structure": {"cell": {"a": 7.594, "b": 13.187, "c": 7.57, "beta": 109.24}, "sites": [["Mg", "4a", 0, 0.0854, 0], ["Zn", "4a", 0.0005, 0.2537, 0.4993], ["Zn", "4a", 0.0011, 0.417, -0.0005], ["Te", "4a", 0.3681, 0.4094, 0.1139], ["Te", "4a", 0.3702, 0.2424, 0.6284], ["Te", "4a", 0.3875, 0.082, 0.1295]], "relaxed_in": "r²SCAN+rVV10", "starting_structure": "a calculated one from the Alexandria database"}, "ground_state": {"method": "r²SCAN+rVV10", "program": "dft", "energy_above_hull_meV_per_atom": 15, "magnetic_order": "none"}, "notes_on_the_results": {"notes": ["The field's k-mesh was a little too coarse. So HSE06's response is corrected by two thirds of the change that r²SCAN shows from that mesh to a converged one, since HSE06's electronic permittivity changed by about that share in our tests. Uncorrected, the mean electronic permittivity is 6.40."]}, "run_times": {"this_property": ["HSE06 single point (12 atoms, 18 k-points): 25 s on 16 vCPUs (AMD EPYC).", "HSE06 DFPT permittivity and Born charges with their ground state, 2 runs (12 atoms): 9.7 min (18 k-points) and 25 min (60 k-points) on 32 vCPUs (AMD EPYC).", "r²SCAN DFPT permittivity and Born charges with their ground state, 2 runs (12 atoms): 87 s (18 k-points) and 4.2 min (60 k-points) on 16 vCPUs (AMD EPYC).", "r²SCAN DFPT permittivity and Born charges with their ground state (12 atoms, 36 k-points, 108-point k-mesh for the density and further k-points of its own for the field's response): 10 min on 4 vCPUs (Intel Xeon 6975P-C).", "Together these used 21 vCPU-hours."]}}